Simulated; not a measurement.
{"formula": "Fr2LiAmI6", "space_group": "Fm-3m", "property": "electric field gradients and quadrupole couplings", "method": {"name": "r²SCAN+rVV10", "program": "dft", "known_error": "In our tests on 74 crystals, none a known magnet or with a U, 83 quadrupole couplings lay typically 10% from the measured ones, but small ones can be far off, and in four salts with nearly degenerate d orbitals Fe's Mössbauer splittings were mostly 1.6 to 3 times too large."}, "notes": ["The gradients are for atoms at rest. Vzz is the tensor's principal value of largest size. A coupling is the size of eQVzz/h, for the isotope's tabulated quadrupole moment Q (Stone, IAEA, INDC(NDS)-0833, 2021).", "Spin–orbit coupling is left out, which can move the gradients at and beside Am and I. In our tests it moved some heavy elements' by next to nothing, and Bi's in Bi₂Se₃ by over half.", "We haven't compared a gradient at Fr with measurement, so the known error doesn't cover it.", "The gradients are those of the magnetic state, whose order, uneven filling of the orbitals or slight distortion can give a site a gradient or an asymmetry that the structure's symmetry forbids. Where it makes a site's atoms differ, the largest is given. An NQR line leaves out the hyperfine field of that order, which would split it.", "The remaining notes are on the crystal's structure and ground state.", "Nearly all the compounds of Am and Fr from which the hull is built are copies of like elements' compounds, so a missing competing phase is likelier than usual.", "A partly filled 5f shell has several states in r²SCAN, and a calculation can end in one that is up to 0.1 eV per atom above the lowest, with another gap and another ranking of the magnetic orders. In our tests against measurement, r²SCAN bound trivalent americium too weakly, by about 0.8 eV for each Am atom, and tetravalent by 0.4. So it can make americium divalent where it really isn't.", "The ground state's moments on americium are the spins alone, without the orbital moments that spin–orbit coupling brings. In trivalent americium, the usual kind, the orbital moment cancels the spin, so americium may really have no moment.", "r²SCAN puts the filled 5f levels of americium too high and the empty ones too low, so the real gap may be much wider than r²SCAN's, as it was by 1.5 to 2 eV in our tests of three dioxides.", "The ground state's two gaps alone don't show whether spin–orbit coupling has inverted the bands.", "r²SCAN+rVV10 can choose the wrong magnetic order, or give one to a crystal that really has none."], "caution": "The crystal's structure or ground state is in some doubt; see the notes after the results.", "values": {"sites": {"Fr": {"Vzz_1e21_V_per_m2": -0.72, "asymmetry": 0.0}, "Li": {"Vzz_1e21_V_per_m2": 0.0}, "Am": {"Vzz_1e21_V_per_m2": null}, "I": {"Vzz_1e21_V_per_m2": 15.0, "asymmetry": 0.2, "Vzz_axis": "along its bonds to Am and Li", "isotope": "127I", "quadrupole_coupling_size_MHz": 250, "highest_NQR_line_MHz": 74.3}}}, "structure": {"cell": {"a": 11.996}, "sites": [["Fr", "8c", 0.25, 0.25, 0.25], ["Li", "4a", 0, 0, 0], ["Am", "4b", 0.5, 0.5, 0.5], ["I", "24e", 0.2448, 0, 0]], "relaxed_in": "r²SCAN+rVV10", "starting_structure": "a guess, made by putting other elements into another crystal's structure, with its cell estimated from like compounds, by learned potentials and a fit to DFT's volumes"}, "ground_state": {"method": "r²SCAN+rVV10", "program": "dft", "energy_above_hull_meV_per_atom": 0, "magnetic_order": "ferromagnetic", "kind_of_order_is_decided_in_this_method": false}, "notes_on_the_results": {"notes": ["In 10²¹ V/m², Vzz comes out as +1.37 (asymmetry 0.00) at Am. That isn't given as a value, since the f shell may be partly filled, and this calculation can't be relied on for which of its orbitals are filled.", "By Löwdin's projections, I's p orbital along the axis of Vzz holds 1.74 electrons, and the two across it 1.86 each on average. These counts move charge from anions to cations, so they compare only between sites with like neighbours, and to about 0.03 electron. In our tests an imbalance of under 0.2 electron followed the gradient poorly.", "The remaining notes are on the crystal's structure and ground state.", "The magnetic order is undecided, since the lowest states are too close to rank with confidence.", "A distortion to a lower symmetry strains the crystal by up to 1.3% and shifts atoms by up to 0.01 Å, which is averaged out in the structure that is given."]}, "run_times": {"this_property": ["r²SCAN+rVV10 single point with electric field gradients (10 atoms, 98 k-points, spin-polarised): 68 s on 16 vCPUs (Intel Xeon).", "r²SCAN+rVV10 single point (10 atoms, 98 k-points, spin-polarised): 21 s on 16 vCPUs (AMD EPYC).", "Together these used 24 vCPU-minutes."]}}